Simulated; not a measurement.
{"property": "adsorption energy", "adsorbate": "SiH2Cl2", "adsorbate_name": "dichlorosilane", "adsorbate_formula": "H2Cl2Si", "surface": "graphite(0001)", "series": ["Adsorption of the chlorosilanes on graphite(0001), changing the number of Cl", "Adsorption of SiH2Cl2 on layered materials, changing the material"], "definition": "The energy of the slab with one adsorbate, less those of the relaxed clean slab and the free adsorbate, so that a negative one means binding. It has no zero-point, thermal or spin–orbit term.", "method": "Plane-wave PAW DFT, with a dipole correction and Gaussian smearing of 0.2 eV, extrapolated to none. r²SCAN+rVV10 relaxed the slabs at a cutoff of 570 eV with a shifted 3×3 mesh. rev-vdW-DF2 and RPBE-D3 are self-consistent single points on those structures, at 510 eV. D3 is the dftd3 library's, with zero damping for RPBE. The free adsorbate is in a box, at Γ with 0.01 eV of smearing. The DFT code's cutoffs are the middle of a smooth edge, and its single points have its search for lower electronic states. The slab's runs have no spin.", "slab": "The slab was cut from the bulk crystal, with 3 sheets. The lowest 2 are held. Its cell has 150 C, and one adsorbate on one side, which is 0.77 per nm².", "search": "The learned potential PET-MAD with D3 and another learned potential proposed poses from 208 starts and 48 further moves. DFT took a few steps in 10 trials, and went on to relax 4. The search was for the whole molecule, and didn't look for its reactions, whose products may lie much lower. Starts were put in contact, so a barrier may lie between the gas and a structure here.", "known_errors": "Against 9 measured energies of hydrocarbons, N₂ and CO on graphite or graphene, r²SCAN+rVV10 passed our check. It missed them by 0.01 eV on average (3% of their mean), and changes between like cases by 0.02 eV (7%). The other methods' errors in the energies were 6% in rev-vdW-DF2 and 6% in RPBE-D3. None of those adsorbates had Cl or Si, so this case counts as unchecked. In 76 adsorptions of molecules on silicon and, less often, its oxide and nitride, mostly weak ones, the mean differences from our values corrected to CCSD(T) were 8% (0.05 eV) for r²SCAN+rVV10, 10% for rev-vdW-DF2, 12% for ωB97M-V, 15% for RPBE-D3 and 17% for HSE06-D3. In 70 random cases, two searches that were at least as thorough as this one differed by over 0.05 eV in five (by up to 1.2 eV, or about 50%), and in a sixth only one of them found a minimum with the molecule whole. So a lower structure is missed in a few per cent or more. In 25 cases, 1.3 to 2 times the area moved the energy by 0.02 eV on average (1%), and 0.19 at most. In 27 cases on nine crystalline faces, a slab half as thick again moved it by 0.01 eV on average (1%) and 0.08 at most, but on rutile TiO₂(110) the thickness moved it by up to 0.3 eV (12%).", "adsorption_energy_eV": {"r²SCAN+rVV10": -0.37, "rev-vdW-DF2": -0.35, "RPBE-D3": -0.34}, "agreement": "The 3 functionals agree on the sign. They span 0.03 eV, or 8% of r²SCAN+rVV10's value.", "in_r²SCAN+rVV10": {"geometry": {"about": "A bond here is a distance within 0.4 Å of the sum of two covalent radii, or 0.3 Å with H.", "binding": "No atom of it is within bonding distance of the surface, and it has no ordinary hydrogen bond.", "pair_that_comes_nearest_to_a_bond_ang": {"adsorbate Cl to surface C": 3.54}, "height_of_its_lowest_Cl_over_the_outermost_C_ang": 3.37, "its_most_changed_bonds_free_and_adsorbed_ang": {"Si–Cl": [[2.04, 2.042], [2.04, 2.042]], "Si–H": [[1.473, 1.474], [1.473, 1.473]]}, "largest_move_in_the_slab_but_for_H_ang": {"C": 0.06}, "shortest_distance_to_its_periodic_images_ang": 8.93}, "parts_of_the_energy_eV": {"straining_the_slab": 0.0, "straining_the_adsorbate": 0.0, "joining_the_two_in_those_shapes": -0.37}, "rVV10's_term_within_the_whole_eV": -0.27, "bader_charges_e": {"net_on_the_adsorbate's_atoms": 0.0}, "dipole_of_the_free_adsorbate_debye": 1.12, "work_function_clean_and_covered_eV": [4.29, 4.22], "vibrations": {"about": "Harmonic and unscaled. The slab is fixed. Modes against the surface are rough, and those under 100 cm⁻¹ aren't listed.", "free_per_cm": [2277, 2264, 956, 874, 713, 596, 584, 522, 186], "adsorbed_per_cm": [2274, 2259, 952, 864, 710, 599, 576, 519, 186], "change_of_zero_point_energy_on_adsorption_eV": 0.01}, "other_relaxed_structures": [{"binding": "No atom of it is within bonding distance of the surface, and it has no ordinary hydrogen bond.", "energy_from_the_same_zero_eV": -0.33}], "structure": {"about": "In Å, from the slab's nearest atom, with z along the outward normal.", "cell_ang": [[12.274, 0.0, 0.0], [-6.137, 10.629, 0.0], [0.0, 0.0, 28.0]], "adsorbate": ["Si -2.09 -1.24 3.71", "H -1.10 -0.67 2.78", "H -1.73 -1.04 5.13", "Cl -2.24 -3.24 3.37", "Cl -3.90 -0.33 3.38"], "nearest_atoms_of_the_slab": ["C 0.00 0.00 0.00", "C 0.00 -1.42 0.00", "C -1.23 0.71 0.00", "C -1.23 -2.13 -0.01", "C -2.46 0.00 -0.01", "C -2.45 -1.42 -0.01", "C -2.45 -4.25 -0.01", "C -1.23 -3.54 -0.01", "C -4.91 0.00 -0.01", "C -3.68 0.71 -0.01", "C -3.68 -3.54 -0.01", "C -4.91 -1.42 -0.01", "C -3.68 -2.13 -0.01", "C 1.23 0.71 0.00"]}}, "orbital_levels_from_the_vacuum_eV": {"about": "An empty level within 1.2 eV of the vacuum is left out.", "r²SCAN+rVV10": {"free_adsorbate": {"highest_filled": -8.08}}}, "runs_below": "They are those on the slab with its adsorbate, and any that ran out of memory. The references' had like inputs, and are left out with their warnings. The first steps were stopped after six on purpose, which the DFT code can call a failure.", "run_times": ["relaxations with a learned potential, and not DFT (155 atoms): 16 s on one shared H100.", "search for poses with the learned potential PET-MAD-S 1.6.0 and D3 (155 atoms): 1,947 s on 16 vCPUs (AMD EPYC).", "r²SCAN+rVV10 first steps from several poses in the DFT code, 3 runs (155 atoms): 1,243 to 2,690 s each on 8 vCPUs (AMD EPYC, Intel Xeon).", "r²SCAN+rVV10 relaxation, 4 runs (155 atoms): 233 to 1,283 s each on 8 vCPUs (AMD EPYC, Intel Xeon).", "r²SCAN+rVV10 forces at displaced structures, for vibrations, in the DFT code (155 atoms): 3,337 s on 8 vCPUs (AMD EPYC).", "r²SCAN+rVV10 single point, 3 runs (155 atoms): 259 to 551 s each on 8 vCPUs (Intel Xeon).", "rev-vdW-DF2 and RPBE single points (155 atoms): 147 s on 8 vCPUs (AMD EPYC)."]}